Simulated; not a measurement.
{"formula": "Co3O5F", "space_group": "Pmn2_1", "property": "a calculation that gave no result", "of": {"calculation": "magnetocrystalline anisotropy", "settings": {"functional": "r2SCAN", "self-consistent": false}}, "method": {"name": "magnetocrystalline anisotropy, for the crystal as relaxed in r²SCAN+U (U = 2.3 eV on Co)", "program": "dft"}, "notes": ["The remaining notes are on the crystal's structure and ground state.", "r²SCAN+U can choose the wrong magnetic order, or give one to a crystal that really has none."], "caution": "The crystal's structure or ground state is in some doubt; see the notes after the results.", "structure": {"cell": {"a": 2.844, "b": 4.403, "c": 12.583}, "sites": [["Co", "2a", 0, 0.2243, 0], ["Co", "2a", 0, 0.2274, 0.3216], ["Co", "2a", 0, 0.2688, 0.6605], ["O", "2a", 0, 0.5635, 0.0867], ["O", "2a", 0, 0.5972, 0.7491], ["O", "2a", 0, 0.8944, 0.2351], ["O", "2a", 0, 0.918, 0.9015], ["O", "2a", 0, 0.9379, 0.572], ["F", "2a", 0, 0.584, 0.4205]], "relaxed_in": "r²SCAN+U (U = 2.3 eV on Co)", "starting_structure": "a calculated one from the Materials Project"}, "ground_state": {"method": "r²SCAN+U", "program": "dft", "energy_above_hull_meV_per_atom": 170, "magnetic_order": "ferromagnetic"}, "notes_on_the_results": {"notes": ["The anisotropy is not settled, since the spins' response to spin–orbit coupling comes out unstable. An unstable response may be the method's fault, or the calculated collinear order may be no minimum.", "The remaining notes are on the crystal's structure and ground state.", "The crystal comes out as a metal with its U, which suits insulators: a U favours moments, and an order of charges or orbitals that would open a gap can be missed."]}, "run_times": {"this_calculation": ["r²SCAN single point with force-theorem magnetic anisotropy, stopped by an error, 3 runs (18 atoms, 294 k-points, spin-polarised): 1.9 to 3.6 min each on 16 vCPUs (AMD EPYC), summing to 7.6 min."]}}